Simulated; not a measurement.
{"formula": "C12H12CoN10O2S2", "space_group": "P2_1/c", "property": "electric field gradients and quadrupole couplings", "method": {"name": "r²SCAN+rVV10", "program": "dft", "known_error": "In our tests on 74 crystals, none a known magnet or with a U, 83 quadrupole couplings lay typically 10% from the measured ones, but small ones can be far off, and in four salts with nearly degenerate d orbitals Fe's Mössbauer splittings were mostly 1.6 to 3 times too large."}, "notes": ["The gradients are for atoms at rest. Vzz is the tensor's principal value of largest size. A coupling is the size of eQVzz/h, for the isotope's tabulated quadrupole moment Q (Stone, IAEA, INDC(NDS)-0833, 2021). A site's number counts its element's sites in the structure's order.", "The gradients are those of the magnetic state, whose order, uneven filling of the orbitals or slight distortion can give a site a gradient or an asymmetry that the structure's symmetry forbids. Where it makes a site's atoms differ, the largest is given. An NQR line leaves out the hyperfine field of that order, which would split it.", "Our tests had no ²H, and no ¹⁴N in a molecule. Where water or a CH₃, NH₃ or NH₄ group turns, a measured coupling is an average, and can be far smaller.", "The remaining notes are on the crystal's structure and ground state.", "Without a U, the gap in r²SCAN+rVV10 of a compound with moments on an open d shell can be several times too narrow.", "r²SCAN+rVV10 can choose the wrong magnetic order, or give one to a crystal that really has none."], "caution": "Some of these results are doubtful; see the notes after them.", "values": {"sites": {"Co": {"Vzz_1e21_V_per_m2": -12.1, "asymmetry": 0.94, "Vzz_axis": "at 58° to its shortest bond (to N)", "isotope": "59Co", "quadrupole_coupling_size_MHz": 122, "highest_NQR_line_MHz": 23.7}, "C1": {"Vzz_1e21_V_per_m2": -2.8, "asymmetry": 0.77}, "C2": {"Vzz_1e21_V_per_m2": -1.84, "asymmetry": 0.27}, "C3": {"Vzz_1e21_V_per_m2": -3.63, "asymmetry": 0.45}, "C4": {"Vzz_1e21_V_per_m2": -3.17, "asymmetry": 0.11}, "C5": {"Vzz_1e21_V_per_m2": 2.55, "asymmetry": 0.25}, "C6": {"Vzz_1e21_V_per_m2": 3.81, "asymmetry": 0.64}, "O": {"Vzz_1e21_V_per_m2": -13.1, "asymmetry": 0.75, "isotope": "17O", "quadrupole_coupling_size_MHz": 8.11, "highest_NQR_line_MHz": 2.23}, "N1": {"Vzz_1e21_V_per_m2": -5.36, "asymmetry": 0.62, "isotope": "14N", "quadrupole_coupling_size_MHz": 2.65, "highest_NQR_line_MHz": 2.4}, "N2": {"Vzz_1e21_V_per_m2": 8.97, "asymmetry": 0.7, "isotope": "14N", "quadrupole_coupling_size_MHz": 4.43, "highest_NQR_line_MHz": 4.1}, "N3": {"Vzz_1e21_V_per_m2": -4.29, "asymmetry": 0.94, "isotope": "14N", "quadrupole_coupling_size_MHz": 2.12, "highest_NQR_line_MHz": 2.09}, "N4": {"Vzz_1e21_V_per_m2": -2.98, "asymmetry": 0.03, "isotope": "14N", "quadrupole_coupling_size_MHz": 1.48, "highest_NQR_line_MHz": 1.12}, "N5": {"Vzz_1e21_V_per_m2": -8.33, "asymmetry": 0.02, "isotope": "14N", "quadrupole_coupling_size_MHz": 4.12, "highest_NQR_line_MHz": 3.11}, "H1": {"Vzz_1e21_V_per_m2": 3.4, "asymmetry": 0.15, "isotope": "2H", "quadrupole_coupling_size_MHz": 0.235, "highest_NQR_line_MHz": 0.185}, "H2": {"Vzz_1e21_V_per_m2": 2.78, "asymmetry": 0.07, "isotope": "2H", "quadrupole_coupling_size_MHz": 0.192, "highest_NQR_line_MHz": 0.147}, "H3": {"Vzz_1e21_V_per_m2": 2.79, "asymmetry": 0.07, "isotope": "2H", "quadrupole_coupling_size_MHz": 0.193, "highest_NQR_line_MHz": 0.148}, "H4": {"Vzz_1e21_V_per_m2": 3.6, "asymmetry": 0.13, "isotope": "2H", "quadrupole_coupling_size_MHz": 0.249, "highest_NQR_line_MHz": 0.194}, "H5": {"Vzz_1e21_V_per_m2": 2.9, "asymmetry": 0.07, "isotope": "2H", "quadrupole_coupling_size_MHz": 0.2, "highest_NQR_line_MHz": 0.154}, "H6": {"Vzz_1e21_V_per_m2": 2.72, "asymmetry": 0.06, "isotope": "2H", "quadrupole_coupling_size_MHz": 0.188, "highest_NQR_line_MHz": 0.144}, "S": {"Vzz_1e21_V_per_m2": 21.2, "asymmetry": 0.07, "isotope": "33S", "quadrupole_coupling_size_MHz": 35.5, "highest_NQR_line_MHz": 17.8}}}, "structure": {"cell": {"a": 8.336, "b": 12.449, "c": 9.557, "beta": 121.39}, "sites": [["Co", "2a", 0, 0, 0], ["C", "4e", 0.083, 0.1449, 0.7794], ["C", "4e", 0.1397, 0.5406, 0.8756], ["C", "4e", 0.1992, 0.6055, 0.1336], ["C", "4e", 0.3138, 0.6601, 0.5242], ["C", "4e", 0.3403, 0.5311, 0.2051], ["C", "4e", 0.3731, 0.037, 0.6051], ["O", "4e", 0.1957, 0.1214, 0.1356], ["N", "4e", 0.0228, 0.5644, 0.7175], ["N", "4e", 0.0437, 0.1746, 0.6314], ["N", "4e", 0.0988, 0.6079, 0.9682], ["N", "4e", 0.2138, 0.599, 0.5362], ["N", "4e", 0.2751, 0.033, 0.4426], ["H", "4e", 0.1402, 0.1928, 0.1234], ["H", "4e", 0.1963, 0.1815, 0.889], ["H", "4e", 0.1647, 0.6637, 0.1982], ["H", "4e", 0.2633, 0.1059, 0.253], ["H", "4e", 0.4281, 0.5267, 0.337], ["H", "4e", 0.4849, 0.0961, 0.661], ["S", "4e", 0.4508, 0.7439, 0.5062]], "relaxed_in": "r²SCAN+rVV10", "starting_structure": "a measured one from the Crystallography Open Database"}, "ground_state": {"method": "r²SCAN+rVV10", "program": "dft", "energy_above_hull_meV_per_atom": 240, "magnetic_order": "ferromagnetic", "kind_of_order_is_decided_in_this_method": false}, "notes_on_the_results": {"notes": ["By Löwdin's projections, Co's d orbitals hold 7.24 electrons, and dxy + dx²−y² − (dxz + dyz)/2 − dz² is −0.45, with z along the axis of Vzz. These counts move charge from anions to cations, so they compare only between sites with like neighbours, and to about 0.03 electron. A positive imbalance makes Vzz more positive, but uneven p orbitals, which aren't counted, often outweigh it.", "Where the asymmetry is near 1, Vzz's sign and axis say little.", "The remaining notes are on the crystal's structure and ground state.", "Its volume ends 6% smaller than in the measured structure from which it began. The calculation leaves out thermal and zero-point expansion.", "The magnetic order is undecided, since the lowest states are too close to rank with confidence. The spins lie 7.8 Å or more apart and hardly couple, so they would be paramagnetic at all but the lowest temperatures."]}, "run_times": {"this_property": ["r²SCAN+rVV10 single point with electric field gradients, with its SCF unconverged (78 atoms, 48 k-points, spin-polarised): 13 min on 16 vCPUs (Intel Xeon).", "r²SCAN+rVV10 single point with electric field gradients (78 atoms, 48 k-points, spin-polarised): 6.5 min on 16 vCPUs (Intel Xeon).", "r²SCAN+rVV10 single point, with its SCF unconverged (78 atoms, 48 k-points, spin-polarised): 17 min on 16 vCPUs (Intel Xeon).", "r²SCAN+rVV10 single point (78 atoms, 48 k-points, spin-polarised): 7.2 min on 32 vCPUs (Intel Xeon).", "Together these used 14 vCPU-hours."]}}